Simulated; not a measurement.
{"formula": "MgNb4Se8", "space_group": "C2/m", "property": "magnetic ground state among collinear orders", "method": {"name": "r²SCAN", "program": "dft", "known_error": "On metals with no moment on V to Ni or in an f shell in our tests, it told rightly whether a magnet has a net moment or is an antiferromagnet in 4 of 7, gave moments to 7 of 18 that have no magnetic order, and made weak magnets' moments several times too large. Its competing phases and elements may have used any of our builds. Put on one zero, their energies agreed within 0.13 meV per atom in nine of ten, but about one magnetic run in fifty ended in another state."}, "notes": ["The moments are spins alone, and a site's is that within a sphere whose radius is about 0.4 of its atom's shortest bond.", "A label such as Nb1 counts that element's sites, in the structure's order.", "r²SCAN can give a metal moments that are too large, or that the real one lacks, and can choose the wrong order."], "caution": "Some of these results are doubtful; see the notes after them.", "values": {"magnetic_order": "antiferromagnetic", "kind_of_order_is_decided_in_this_method": true, "net_moment_μB_per_formula_unit": 0.0, "site_moments_μB": {"Nb1": [0.38, -0.38]}, "list_of_orders": [{"order": "the ground state's order (spins opposed in all of the Nb1–Nb1 pairs at 2.89 Å, all at 4.33 Å, all at 6.20 Å and none at 6.56 Å)", "energy_meV_per_magnetic_atom": -26}, {"order": "spins opposed in all of the Nb1–Nb1 pairs at 2.89 Å, all at 4.33 Å, all at 6.20 Å and all at 6.56 Å", "energy_meV_per_magnetic_atom": -17.4}, {"order": "spins opposed in all of the Nb1–Nb1 pairs at 2.89 Å, none at 4.33 Å, half at 6.20 Å and half at 6.56 Å", "energy_meV_per_magnetic_atom": -11.0}, {"order": "parallel spins", "energy_meV_per_magnetic_atom": 0}]}, "structure": {"cell": {"a": 12.346, "b": 7.238, "c": 8.698, "beta": 131.65}, "sites": [["Mg", "2a", 0, 0, 0], ["Nb", "4h", 0, 0.2988, 0.5], ["Nb", "4i", 0.2798, 0, 0.5087], ["Se", "4i", 0.011, 0, 0.7053], ["Se", "4i", 0.4461, 0, 0.2111], ["Se", "8j", 0.2174, 0.2538, 0.2535]], "relaxed_in": "r²SCAN", "starting_structure": "a calculated one from the Alexandria database"}, "ground_state": {"method": "r²SCAN", "program": "dft", "energy_above_hull_meV_per_atom": 58}, "notes_on_the_results": {"notes": ["By their coarse meshes of k-points, the list's energies can be several meV off.", "Spins are opposed in all of the Nb1–Nb1 pairs at 2.91 Å.", "This is the lowest state found from 23 collinear starts. The list's distances and energies, per magnetic atom, are from rougher runs with fewer k-points, on the structure relaxed from parallel spins. With the two compared states relaxed and with the full k-points, this state lies 29 meV per magnetic atom below parallel spins. The list leaves out further states, from −9.3 up. The atoms that count as magnetic here are half of the Nb.", "The ground state's bands, in r²SCAN, touch or overlap only slightly, and that functional can close a real gap."]}}